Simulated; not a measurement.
{"formula": "Ag3Cu3P2S8", "space_group": "P1", "property": "electric field gradients and quadrupole couplings", "method": {"name": "r²SCAN", "program": "dft", "known_error": "In our tests on 74 crystals, 83 quadrupole couplings of various elements lay typically 10% from the measured ones, and within 25% four times in five, though small ones can be far off."}, "notes": ["The gradients are for atoms at rest. Vzz is the tensor's principal value of largest size. A coupling is the size of eQVzz/h, for the isotope's tabulated quadrupole moment Q (Stone, IAEA, INDC(NDS)-0833, 2021). A site's number counts its element's sites in the structure's order.", "The remaining notes are on the crystal's structure and ground state.", "r²SCAN puts Cu's and Ag's filled d levels too high, so such a compound's gap is typically 0.6 to 1.1 eV too narrow, and can close."], "caution": "Some of these results are doubtful; see the notes after them.", "structure": {"cell": {"a": 6.262, "b": 6.366, "c": 7.704, "alpha": 89.58, "beta": 89.62, "gamma": 89.49}, "sites": [["Ag", "1a", 0, 0, 0], ["Ag", "1a", 0.0078, 0.4742, 0.7402], ["Ag", "1a", 0.4841, 0.2983, 0.4911], ["Cu", "1a", 0.0024, 0.4866, 0.2463], ["Cu", "1a", 0.4876, 0.8574, 0.7514], ["Cu", "1a", 0.494, 0.8417, 0.2469], ["P", "1a", 0.4943, 0.348, 0.002], ["P", "1a", 0.9807, 0.974, 0.4921], ["S", "1a", 0.3131, 0.9353, 0.4969], ["S", "1a", 0.3624, 0.5026, 0.2162], ["S", "1a", 0.4, 0.0325, 1.0014], ["S", "1a", 0.4005, 0.5018, 0.7771], ["S", "1a", 0.8208, 0.3629, 0.0144], ["S", "1a", 0.8521, 0.8472, 0.7161], ["S", "1a", 0.859, 0.8161, 0.2782], ["S", "1a", 0.8899, 0.2847, 0.4754]], "relaxed_in": "r²SCAN", "starting_structure": "a calculated one from the Materials Project"}, "values": {"sites": {"Ag1": {"Vzz_1e21_V_per_m2": 4.44, "asymmetry": 0.02}, "Ag2": {"Vzz_1e21_V_per_m2": 4.43, "asymmetry": 0.53}, "Ag3": {"Vzz_1e21_V_per_m2": 3.83, "asymmetry": 0.29}, "Cu1": {"Vzz_1e21_V_per_m2": 2.76, "asymmetry": 0.8, "Vzz_axis": "at 86° to its shortest bond (to S)", "isotope": "63Cu", "quadrupole_coupling_size_MHz": 14.7, "highest_NQR_line_MHz": 8.08}, "Cu2": {"Vzz_1e21_V_per_m2": 2.08, "asymmetry": 0.89, "Vzz_axis": "at 73° to its shortest bond (to S)", "isotope": "63Cu", "quadrupole_coupling_size_MHz": 11.1, "highest_NQR_line_MHz": 6.22}, "Cu3": {"Vzz_1e21_V_per_m2": 2.32, "asymmetry": 0.8, "Vzz_axis": "at 33° to its shortest bond (to S)", "isotope": "63Cu", "quadrupole_coupling_size_MHz": 12.3, "highest_NQR_line_MHz": 6.79}, "P1": {"Vzz_1e21_V_per_m2": 0.47, "asymmetry": 0.62}, "P2": {"Vzz_1e21_V_per_m2": 0.65, "asymmetry": 0.45}, "S1": {"Vzz_1e21_V_per_m2": 18.5, "asymmetry": 0.15, "isotope": "33S", "quadrupole_coupling_size_MHz": 31.0, "highest_NQR_line_MHz": 15.6}, "S2": {"Vzz_1e21_V_per_m2": 17.2, "asymmetry": 0.1, "isotope": "33S", "quadrupole_coupling_size_MHz": 28.9, "highest_NQR_line_MHz": 14.5}, "S3": {"Vzz_1e21_V_per_m2": 17.7, "asymmetry": 0.07, "isotope": "33S", "quadrupole_coupling_size_MHz": 29.7, "highest_NQR_line_MHz": 14.8}, "S4": {"Vzz_1e21_V_per_m2": 17.4, "asymmetry": 0.18, "isotope": "33S", "quadrupole_coupling_size_MHz": 29.2, "highest_NQR_line_MHz": 14.7}, "S5": {"Vzz_1e21_V_per_m2": 18.7, "asymmetry": 0.13, "isotope": "33S", "quadrupole_coupling_size_MHz": 31.4, "highest_NQR_line_MHz": 15.8}, "S6": {"Vzz_1e21_V_per_m2": 17.4, "asymmetry": 0.15, "isotope": "33S", "quadrupole_coupling_size_MHz": 29.1, "highest_NQR_line_MHz": 14.6}, "S7": {"Vzz_1e21_V_per_m2": 17.2, "asymmetry": 0.12, "isotope": "33S", "quadrupole_coupling_size_MHz": 28.8, "highest_NQR_line_MHz": 14.5}, "S8": {"Vzz_1e21_V_per_m2": 17.2, "asymmetry": 0.11, "isotope": "33S", "quadrupole_coupling_size_MHz": 28.9, "highest_NQR_line_MHz": 14.5}}}, "ground_state": {"method": "r²SCAN", "program": "dft", "energy_above_hull_meV_per_atom": 6, "magnetic_order": "none"}, "notes_on_the_results": {"notes": ["By Löwdin's projections, Cu1's d orbitals hold 9.79 electrons, and dxy + dx²−y² − (dxz + dyz)/2 − dz² is +0.02, with z along the axis of Vzz; Cu2's d orbitals hold 9.80 electrons, and dxy + dx²−y² − (dxz + dyz)/2 − dz² is +0.01, with z along the axis of Vzz; Cu3's d orbitals hold 9.80 electrons, and dxy + dx²−y² − (dxz + dyz)/2 − dz² is +0.01, with z along the axis of Vzz. These counts move charge from anions to cations, so they compare only between sites with like neighbours, and to about 0.03 electron. A positive imbalance makes Vzz more positive, but uneven p orbitals, which aren't counted, often outweigh it.", "Where the asymmetry is near 1, Vzz's sign and axis say little."]}, "run_times": {"this_property": ["r²SCAN single point with electric field gradients (16 atoms, 120 k-points): 20 s on 16 vCPUs (AMD EPYC).", "r²SCAN single point (16 atoms, 120 k-points): 45 s on 16 vCPUs (Intel Xeon).", "Together these used 17 vCPU-minutes."]}}